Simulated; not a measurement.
{"formula": "Ca2Pd5Zn4", "space_group": "Fmmm", "property": "relaxed structure and formation energy", "method": {"name": "r²SCAN", "program": "dft", "known_error": "On alloys and other crystals with few anions or none in our tests, it missed measured formation enthalpies by 0.05 eV per atom and volumes by 1.5% on average. Its competing phases and elements may have used any of our builds. Put on one zero, their energies agreed within 0.13 meV per atom in nine of ten, but about one magnetic run in fifty ended in another state."}, "notes": ["A learned potential took the relaxation's first steps, and DFT finished it. No distortion of lower symmetry was looked for, except any that an order of spins or orbitals brings, so the crystal may be unstable against one.", "The hull is built from a list of measured and predicted phases of these elements, in the same method. Most of those were relaxed by a learned potential and then loosely by DFT, which in a few left the potential's cell as it was.", "In our tests the cohesive energies of 22 transition metals missed by 0.4 eV per atom on average, and a compound carries its elements' errors in proportion.", "The states at the Fermi level are averaged over about 0.1 eV.", "A label such as Pd1 counts that element's sites, in the structure's order.", "The formation energy is relative to fcc Ca, fcc Pd (ferromagnetic in r²SCAN, unlike the real metal; the moments lower that metal by about 10 meV per Pd atom) and hcp Zn.", "Our list of phases has no other structure of this formula, so none was compared."], "structure": {"cell": {"a": 5.677, "b": 9.472, "c": 15.223}, "sites": [["Ca", "8i", 0, 0, 0.3701], ["Pd", "4a", 0, 0, 0], ["Pd", "8e", 0.25, 0.25, 0], ["Pd", "8f", 0.25, 0.25, 0.25], ["Zn", "16m", 0, 0.1585, 0.1295]], "relaxed_in": "r²SCAN", "before_relaxation": {"source": "a calculated one from the Alexandria database", "space_group": "Fmmm", "cell": {"a": 5.726, "b": 9.496, "c": 15.551}, "sites": [["Ca", "8i", 0, 0, 0.3724], ["Pd", "4a", 0, 0, 0], ["Pd", "8e", 0.25, 0.25, 0], ["Pd", "8f", 0.25, 0.25, 0.25], ["Zn", "16m", 0, 0.1594, 0.1293]]}}, "values": {"formation_energy_eV_per_atom": -0.587, "energy_above_hull_meV_per_atom": 65, "cohesive_energy_eV_per_atom": 3.36, "band_gap_eV": 0.0, "states_at_fermi_level_per_eV_per_atom": 0.36, "unenhanced_sommerfeld_coefficient_mJ_per_K2_per_mol_of_atoms": 0.86, "density_g_per_cm3": 7.09, "volume_Å3_per_atom": 18.6, "magnetic_order": "none", "dimensions_of_bonding": 3, "is_polar": false, "nearest_neighbours_Å": {"Pd–Zn": 2.48, "Ca–Zn": 3.21}, "neighbours": {"Ca": "6 Zn (4 at 3.21 and 2 at 3.23 Å), 10 Pd (4 at 3.31, 4 at 3.40 and 2 at 3.46 Å) and 1 Ca at 3.95 Å", "Pd1": "4 Zn at 2.48 Å, 4 Pd at 2.76 Å and 4 Ca at 3.46 Å [icosahedron]", "Pd2": "4 Zn at 2.58 Å, 4 Pd (2 at 2.76 and 2 at 2.84 Å) and 4 Ca at 3.40 Å", "Pd3": "4 Zn at 2.48 Å, 2 Pd at 2.84 Å and 4 Ca at 3.31 Å", "Zn": "5 Pd (3 at 2.48 and 2 at 2.58 Å), 1 Zn at 3.00 Å and 3 Ca (2 at 3.21 and 1 at 3.23 Å)"}, "lowest_mixture_of_other_formulas": [{"formula": "Ca2Pd3Zn", "space_group": "R-3m", "share_of_atoms": 0.409, "formation_energy_eV_per_atom": -0.733, "structure_is_from": "Alexandria"}, {"formula": "PdZn", "space_group": "P4/mmm", "share_of_atoms": 0.318, "formation_energy_eV_per_atom": -0.596, "structure_is_from": "the Materials Project"}, {"formula": "CaPd2Zn3", "space_group": "P6/mmm", "share_of_atoms": 0.273, "formation_energy_eV_per_atom": -0.596, "structure_is_by_analogy": true}], "energy_above_that_mixture_meV_per_atom": 65}, "notes_on_the_results": {"notes": ["No lower state came from starting with parallel spins."]}, "run_times": {"relaxation_and_ground_state": ["The learned potential PET-MAD, first guess at the structure, which DFT may not use (11 atoms): 9 s on 4 vCPUs (Intel Xeon).", "r²SCAN single point, 5 runs (11 atoms): from 8 s (48 k-points, spin-polarised) to 40 s (448 k-points) on 4 vCPUs, summing to 1.9 min.", "r²SCAN relaxation, 2 runs (11 atoms): 9 s (192 k-points, 5 steps) and 23 s (448 k-points, 4 steps) on 16 vCPUs.", "r²SCAN single point with band energies (11 atoms, 245 k-points, bands at 198 k-points): 17 s on 16 vCPUs (AMD EPYC).", "Together these used 21 vCPU-minutes."]}}